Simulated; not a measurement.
{"formula": "AgInSeS", "space_group": "I2_12_12_1", "property": "electric field gradients and quadrupole couplings", "method": {"name": "r²SCAN+rVV10", "program": "dft", "known_error": "In our tests on 74 crystals, 83 quadrupole couplings of various elements lay typically 10% from the measured ones, and within 25% four times in five, though small ones can be far off."}, "notes": ["The gradients are for atoms at rest. Vzz is the tensor's principal value of largest size. A coupling is the size of eQVzz/h, for the isotope's tabulated quadrupole moment Q (Stone, IAEA, INDC(NDS)-0833, 2021).", "Spin–orbit coupling is left out, which can move the gradients at and beside In. In our tests it moved some heavy elements' by next to nothing, and Bi's in Bi₂Se₃ by over half.", "The remaining notes are on the crystal's structure and ground state.", "r²SCAN+rVV10 puts Cu's and Ag's filled d levels too high, so such a compound's gap is typically 0.6 to 1.1 eV too narrow, and can close."], "structure": {"cell": {"a": 5.875, "b": 6.081, "c": 11.544}, "sites": [["Ag", "4c", 0, 0.25, 0.1054], ["In", "4c", 0, 0.25, 0.6253], ["Se", "4a", 0.757, 0, 0.25], ["S", "4b", 0.25, 0.9792, 0]], "relaxed_in": "r²SCAN+rVV10", "starting_structure": "a calculated one from the Materials Project"}, "values": {"sites": {"Ag": {"Vzz_1e21_V_per_m2": -4.69, "asymmetry": 0.01}, "In": {"Vzz_1e21_V_per_m2": 1.25, "asymmetry": 0.33, "Vzz_axis": "at 36° to its shortest bond (to S)", "isotope": "115In", "quadrupole_coupling_size_MHz": 23.3, "highest_NQR_line_MHz": 3.85}, "Se": {"Vzz_1e21_V_per_m2": -15.7, "asymmetry": 0.75}, "S": {"Vzz_1e21_V_per_m2": -7.47, "asymmetry": 0.64, "isotope": "33S", "quadrupole_coupling_size_MHz": 12.5, "highest_NQR_line_MHz": 6.68}}}, "ground_state": {"method": "r²SCAN+rVV10", "program": "dft", "energy_above_hull_meV_per_atom": 5, "magnetic_order": "none"}, "notes_on_the_results": {"notes": ["By Löwdin's projections, In's p orbital along the axis of Vzz holds 0.50 electrons, and the two across it 0.52 each on average. These counts move charge from anions to cations, so they compare only between sites with like neighbours, and to about 0.03 electron. In our tests an imbalance of under 0.2 electron followed the gradient poorly."]}, "run_times": {"this_property": ["r²SCAN+rVV10 single point with electric field gradients (8 atoms, 200 k-points): 31 s on 4 vCPUs (Intel Xeon).", "r²SCAN+rVV10 single point (8 atoms, 200 k-points): 62 s on 4 vCPUs (Intel Xeon).", "Together these used 6.2 vCPU-minutes."]}}